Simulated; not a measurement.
{"formula": "Na3Zn2PdO6", "space_group": "C2/m", "property": "electric field gradients and quadrupole couplings", "method": {"name": "r²SCAN", "program": "dft", "known_error": "In our tests on 74 crystals, none a known magnet or with a U, 83 quadrupole couplings lay typically 10% from the measured ones, but small ones can be far off, and in four salts with nearly degenerate d orbitals Fe's Mössbauer splittings were mostly 1.6 to 3 times too large."}, "notes": ["The gradients are for atoms at rest. Vzz is the tensor's principal value of largest size. A coupling is the size of eQVzz/h, for the isotope's tabulated quadrupole moment Q (Stone, IAEA, INDC(NDS)-0833, 2021). A site's number counts its element's sites in the structure's order.", "The gradients are those of the magnetic state, whose order, uneven filling of the orbitals or slight distortion can give a site a gradient or an asymmetry that the structure's symmetry forbids. Where it makes a site's atoms differ, the largest is given. An NQR line leaves out the hyperfine field of that order, which would split it.", "The remaining notes are on the crystal's structure and ground state.", "Without a U, r²SCAN can turn an insulating oxide or halide with moments into a metal.", "r²SCAN can give a metal moments that are too large, or that the real one lacks, and can choose the wrong order."], "caution": "Some of these results are doubtful; see the notes after them.", "values": {"sites": {"Na1": {"Vzz_1e21_V_per_m2": -1.24, "asymmetry": 0.74, "Vzz_axis": "at 40° to its shortest bond (to O)", "isotope": "23Na", "quadrupole_coupling_size_MHz": 3.12, "highest_NQR_line_MHz": 1.7}, "Na2": {"Vzz_1e21_V_per_m2": -1.03, "asymmetry": 0.11, "Vzz_axis": "along c", "isotope": "23Na", "quadrupole_coupling_size_MHz": 2.59, "highest_NQR_line_MHz": 1.3}, "Zn": {"Vzz_1e21_V_per_m2": 2.33, "asymmetry": 0.01, "isotope": "67Zn", "quadrupole_coupling_size_MHz": 6.88, "highest_NQR_line_MHz": 2.06}, "Pd": {"Vzz_1e21_V_per_m2": null}, "O1": {"Vzz_1e21_V_per_m2": 8.45, "asymmetry": 0.04, "isotope": "17O", "quadrupole_coupling_size_MHz": 5.23, "highest_NQR_line_MHz": 1.57}, "O2": {"Vzz_1e21_V_per_m2": 8.76, "asymmetry": 0.04, "isotope": "17O", "quadrupole_coupling_size_MHz": 5.42, "highest_NQR_line_MHz": 1.63}}}, "structure": {"cell": {"a": 5.321, "b": 9.208, "c": 5.542, "beta": 108.84}, "sites": [["Na", "2a", 0, 0, 0], ["Na", "4g", 0, 0.3302, 0], ["Zn", "4h", 0, 0.1669, 0.5], ["Pd", "2d", 0, 0.5, 0.5], ["O", "4i", 0.2492, 0, 0.7037], ["O", "8j", 0.2279, 0.3401, 0.7056]], "relaxed_in": "r²SCAN", "starting_structure": "a calculated one from the Alexandria database"}, "ground_state": {"method": "r²SCAN", "program": "dft", "energy_above_hull_meV_per_atom": 18, "magnetic_order": "ferromagnetic", "kind_of_order_is_decided_in_this_method": false}, "notes_on_the_results": {"notes": ["In 10²¹ V/m², Vzz comes out as +1.4 (asymmetry 0.08) at Pd. That isn't given as a value, since it's what is left of large parts that cancel, on which our codes have disagreed.", "At Zn, O1 and O2, a coarser mesh of k-points may change the gradient by up to a quarter, or by 0.04 × 10²¹ V/m² where it is small.", "The remaining notes are on the crystal's structure and ground state.", "The ground state's Fermi level lies about 0.3 eV below a gap of about 1.9 eV, with 1 hole between them for every 12 atoms."]}, "run_times": {"this_property": ["r²SCAN single point with electric field gradients, 2 runs (12 atoms, spin-polarised): 72 s (800 k-points) and 2.1 min (1,584 k-points) on 16 vCPUs (Intel Xeon)."]}}